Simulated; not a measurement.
{"formula": "Mn2SiB2", "space_group": "Cmmm", "property": "magnetic moments under pressure", "method": {"name": "r²SCAN, from cells of slightly less and more volume with the shape and atoms relaxed, at 0 K", "program": "dft", "known_error": "In our tests of r²SCAN on three strongly magnetic metals, the net moment's fall with pressure was within 12% of the measured one in two of them, but three times too small in YFe₂, and in 29 crystals whose d ln m/d ln V was 1 or more, another meta-GGA found no magnetic order in half, and typically differed by a factor of two in the rest."}, "notes": ["r²SCAN can give V, Cr or Mn moments that are too large, or that the real metal lacks, and may then make it far too soft. In one test, on ten metals in which a third or more of the atoms were of those elements and had at least 1 μB, three bulk moduli were 24 to 43% below the measured ones, and the rest within 18%.", "The remaining notes are on the crystal's structure and ground state.", "r²SCAN can give a metal moments that are too large, or that the real one lacks, and can choose the wrong order."], "structure": {"cell": {"a": 2.98, "b": 10.294, "c": 2.963}, "sites": [["Mn", "4i", 0, 0.1357, 0], ["Si", "2c", 0.5, 0, 0.5], ["B", "4j", 0, 0.295, 0.5]], "relaxed_in": "r²SCAN", "starting_structure": "a calculated one from the Open Quantum Materials Database"}, "values": {"log_moment_slope_with_log_volume": 2.13, "hydrostatic_bulk_modulus_GPa": 161}, "ground_state": {"method": "r²SCAN", "program": "dft", "energy_above_hull_meV_per_atom": 77, "magnetic_order": "antiferromagnetic"}, "notes_on_the_results": {"notes": ["With 2% less and more volume (steps of 0.02 in ln V), and the shape and atoms relaxed, in the same magnetic order, the pressure changes by +3.39 and −3.06 GPa, which is a bulk modulus of 161 GPa. Each 1% of volume changes a by 0.22%, b by 0.17% and c by 0.62%.", "The integral of the spin density's size, which is 1.10 μB per atom, changes by −4.33% when squeezed and by +4.20% when stretched, so d ln m/d ln V is 2.13."]}, "run_times": {"this_property": ["r²SCAN relaxation in a fixed cell, 6 runs (10 atoms, 1,120 k-points, spin-polarised): from 10 s (4 steps) to 23 s (3 steps) on 16 vCPUs, summing to 93 s."]}}